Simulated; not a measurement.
{"formula": "RhPd14Sb", "space_group": "Amm2", "property": "band gap", "method": {"name": "HSE06, without phonons or spin–orbit coupling", "program": "dft", "known_error": "In our tests HSE06 closed several narrow gaps, of up to 0.3 eV, and an optical one of 0.75 eV. A zero can also be false where the real crystal has a lower symmetry."}, "notes": ["The run keeps the crystal's symmetry, so it could miss a gap that needs orbitals or charges to order.", "The remaining notes are on the crystal's structure and ground state.", "The magnetic orders were compared without spin–orbit coupling, which is strong on Rh, and can change which is lowest.", "r²SCAN can give a metal moments that are too large, or that the real one lacks, and can choose the wrong order."], "values": {"band_gap_eV": 0.0}, "structure": {"cell": {"a": 9.102, "b": 5.543, "c": 9.629}, "sites": [["Rh", "2a", 0, 0, 0], ["Pd", "2b", 0.5, 0, 0.1674], ["Pd", "2b", 0.5, 0, 0.6676], ["Pd", "4c", 0.2503, 0, 0.8356], ["Pd", "4c", 0.2512, 0, 0.3346], ["Pd", "4d", 0, 0.249, 0.752], ["Pd", "4e", 0.5, 0.2498, 0.9176], ["Pd", "8f", 0.2487, 0.2489, 0.0841], ["Sb", "2a", 0, 0, 0.5001]], "relaxed_in": "r²SCAN", "starting_structure": "a calculated one from the Alexandria database"}, "ground_state": {"method": "r²SCAN", "program": "dft", "energy_above_hull_meV_per_atom": 40, "band_gap_eV": 0.0, "band_gap_with_spin_orbit_eV": 0.0, "magnetic_order": "ferromagnetic"}, "notes_on_the_results": {"notes": ["Neither spin has a gap at the Fermi level in HSE06."]}, "run_times": {"this_property": ["HSE06 single point with band energies (16 atoms, 75 k-points, bands at 15 k-points, spin-polarised): 3.3 min on 16 vCPUs (AMD EPYC).", "HSE06 single point (16 atoms, 75 k-points, spin-polarised): 2.8 min on 16 vCPUs (Intel Xeon).", "Together these used 97 vCPU-minutes."]}}